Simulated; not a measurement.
{"formula": "CaGeO3", "space_group": "Pnma", "property": "Seebeck coefficient against doping and temperature", "of": {"carriers": "holes"}, "method": {"name": "Boltzmann equation at a constant relaxation time, on r²SCAN's bands with spin–orbit coupling", "program": "The DFT code and BoltzTraP2 26.3.1"}, "notes": ["BoltzTraP2 interpolated the bands from 179 k-points that symmetry leaves distinct, and misses further points near the edges by about 2 meV.", "Each mass is that of one parabolic band with as many holes and the same conductivity or Seebeck coefficient.", "The values without an axis are for grains of all orientations side by side.", "While one sign of carrier conducts, the coefficient depends on how the relaxation time changes with energy, and not on its length. The second set of values has scattering in proportion to the density of states, which in doped crystals missed measurements by more, nearly always falling short, and sometimes had the wrong sign.", "Doping only moves the Fermi level in the static crystal's bands, which is crude at 10²¹ per cm³. Phonon drag and polarons are left out, and whether the crystal can be so doped or so heated isn't calculated.", "The remaining notes are on the crystal's structure and ground state.", "A real form can lie above another if it is made at high pressure or temperature. DFT can also misrank two forms, as r²SCAN puts rutile above anatase, and hcp Co above bcc.", "The gap in r²SCAN is typically 20 to 30% too narrow, by our tests."], "caution": "Some of these results are doubtful; see the notes after them.", "structure": {"cell": {"a": 5.285, "b": 7.449, "c": 5.261}, "sites": [["Ca", "4c", 0.035, 0.25, 0.493], ["Ge", "4a", 0, 0, 0], ["O", "4c", 0.4882, 0.25, 0.5676], ["O", "8d", 0.2145, 0.5351, 0.7136]], "relaxed_in": "r²SCAN", "starting_structure": "a calculated one from the Materials Project"}, "values": {"net_doping_per_cm3": [1e+18, 1e+19, 1e+20, 1e+21], "seebeck_coefficient_microvolt_per_K": {"300 K": [674, 476, 283, 124], "600 K": [784, 586, 389, 204], "900 K": [836, 638, 440, 247]}, "seebeck_coefficient_with_scattering_by_density_of_states_microvolt_per_K": {"300 K": [604, 406, 214, 52], "600 K": [701, 503, 306, 124], "900 K": [762, 564, 367, 176]}, "seebeck_coefficient_by_axis_microvolt_per_K": {"a": {"300 K": [680, 482, 289, 132], "600 K": [797, 599, 402, 218], "900 K": [852, 654, 456, 262]}, "b": {"300 K": [670, 472, 279, 122], "600 K": [780, 582, 385, 200], "900 K": [832, 634, 436, 242]}, "c": {"300 K": [674, 476, 282, 121], "600 K": [778, 580, 383, 197], "900 K": [828, 630, 432, 238]}}, "conductivity_over_relaxation_time_1e18_per_ohm_m_s": {"300 K": [0.014, 0.14, 1.3, 12], "600 K": [0.011, 0.11, 1.1, 10], "900 K": [0.0086, 0.086, 0.86, 8.1]}, "conductivity_over_relaxation_time_by_axis_1e18_per_ohm_m_s": {"a": {"300 K": [0.01, 0.1, 1.0, 9.9], "600 K": [0.0091, 0.091, 0.9, 8.6], "900 K": [0.0077, 0.077, 0.76, 7.4]}, "b": {"300 K": [0.016, 0.16, 1.5, 14], "600 K": [0.012, 0.12, 1.2, 11], "900 K": [0.0094, 0.094, 0.93, 8.7]}, "c": {"300 K": [0.015, 0.15, 1.5, 13], "600 K": [0.012, 0.12, 1.2, 11], "900 K": [0.0089, 0.089, 0.88, 8.2]}}, "fermi_level_below_the_valence_band_top_eV": {"300 K": [-0.14, -0.08, -0.01, 0.08], "600 K": [-0.34, -0.22, -0.1, 0.03], "900 K": [-0.57, -0.39, -0.21, -0.03]}, "conductivity_mass_in_electron_masses": {"300 K": [2.1, 2.1, 2.1, 2.3], "600 K": [2.6, 2.6, 2.6, 2.8], "900 K": [3.3, 3.3, 3.3, 3.5]}, "seebeck_mass_in_electron_masses": {"300 K": [4.1, 4.1, 4.1, 4.7], "600 K": [4.7, 4.7, 4.8, 5.0], "900 K": [4.7, 4.8, 4.8, 4.7]}, "highest_power_factor_over_relaxation_time_1e10_W_per_m_K2_s": {"300 K": 19, "600 K": 42, "900 K": 49}, "doping_at_that_power_factor_per_cm3": {"300 K": 1e+21, "600 K": 1e+21, "900 K": 1e+21}, "seebeck_coefficient_at_that_power_factor_microvolt_per_K": {"300 K": 124, "600 K": 204, "900 K": 247}, "gap_of_these_bands_eV": 2.88}, "ground_state": {"method": "r²SCAN", "program": "dft", "energy_above_hull_meV_per_atom": 65, "magnetic_order": "none"}, "notes_on_the_results": {"notes": ["The bands have a gap of 2.88 eV, against a gap of 2.88 eV without spin–orbit coupling.", "Within 0.3 eV of their top, the valence bands have maxima at the zone-boundary point k = (0.5, 0, 0.5) (one valley, shared by 2 bands), at Γ (one valley, 0.08 eV lower), at Γ (one valley, 0.14 eV lower) and at a point near k = (0, 0, 0.17) (2 valleys, 0.17 eV lower). Here k is in the reciprocal axes of the conventional cell. Valleys with a barrier of under 15 meV between them count as one.", "The highest power factor is sought among the dopings of 10¹⁷ to 10²¹ per cm³ that give the coefficient the carriers' own sign, and leave the Fermi level within 0.5 eV of the gap. At 300, 600 and 900 K it is still rising at one of those limits.", "The remaining notes are on the crystal's structure and ground state.", "The crystal lies 65 meV per atom above another structure of this formula, one from the Materials Project in space group I4_1/a."], "on_the_method": {"known_error": "In our only tests with gaps over 1 eV in r²SCAN, on three oxides and TiCoSb, whose gaps reach 2.2 eV, it fell short of all 14 measured coefficients, typically by a third."}}, "run_times": {"this_property": ["r²SCAN+SOC single point with band energies, 3 runs (20 atoms, 54 k-points): from 16 s (bands at 45 k-points) to 55 s (bands at 135 k-points) on 16 vCPUs (AMD EPYC), summing to 94 s.", "BoltzTraP2, band interpolation and Boltzmann transport (20 atoms, 15 bands, 179 irreducible k-points): 6 s on 4 vCPUs (Intel Xeon).", "BoltzTraP2, band interpolation and search for valleys (20 atoms, 15 bands, 179 irreducible k-points): 2 s on 4 vCPUs (Intel Xeon).", "Together these used 26 vCPU-minutes."]}}